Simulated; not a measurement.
{"formula": "LiInW2O8", "space_group": "C2/c", "property": "orbital make-up of the electronic states", "method": {"name": "r²SCAN, with Löwdin's projections of the states", "program": "our DFT code", "known_error": "In our tests on 61 crystals, our DFT code and VASP agreed within 0.05 eV on a centre and 1 point on a share nine times in ten, but another choice of orbitals often changes a share by 10 to 60% of itself, and typically moves a centre by 0.1 eV, or by 0.3 for an early metal's d and 0.7 for a metal's p."}, "notes": ["Our DFT code projects the states on free atoms' orbitals, made orthogonal by Löwdin's method, and our own script averages over energy, so counts and shares are approximate.", "A shell's centre is the mean energy of the middle 80% of its filled states, over all its element's atoms, and its marks are the means around their 10% and 90% points. Its count includes its share of the bonds, so a formally empty shell has one too.", "What a shell has below the lowest energy that is counted, as in the 2s bands of N, O and F, is left out, so its count can be short.", "Energies are from the valence-band top, and states are counted down to −12 eV, or −17 for In 5s. A shell may have gaps between its marks, so its centre is a mean and needn't be a level. Weight in a distant band can pull a mark far out, and the centre too.", "The shares of the highest filled and the lowest empty state are means over any states that are degenerate with them. Those within 0.3 eV can differ, since a flatter band nearby can outweigh that state.", "The rest of the states lies in shells that aren't named, such as most elements' outer s, or in no orbital, as between the atoms. Most metals' empty p shells aren't projected on, so their neighbours' counts and shares take in part of that weight.", "These states are calculated without spin–orbit coupling, which would split In 5p and W 5d.", "The remaining notes are on the crystal's structure and ground state.", "In a wide-gap oxide of Ti, V, Nb, Ta, Mo or W, the gap in r²SCAN is typically 0 to 15% below the measured edge of absorption, by our tests."], "values": {"filled_shells": {"In 5s": {"electrons_per_atom": 0.5, "centre_eV": -5.29, "lower_mark_eV": -6.2, "upper_mark_eV": -2.3}, "In 5p": {"electrons_per_atom": 0.7, "centre_eV": -3.79, "lower_mark_eV": -5.3, "upper_mark_eV": -1.3}, "W 5d": {"electrons_per_atom": 3.0, "centre_eV": -3.95, "lower_mark_eV": -5.4, "upper_mark_eV": -2.0}, "O 2p": {"electrons_per_atom": 4.8, "centre_eV": -2.25, "lower_mark_eV": -4.9, "upper_mark_eV": -0.4}}, "shares_within_0.3_eV_of_the_valence_band_top_percent": {"O 2p": 97, "W 5d": 1, "the rest": 2}, "shares_within_0.3_eV_of_the_conduction_band_bottom_percent": {"W 5d": 64, "O 2p": 19, "In 5s": 11, "In 5p": 1, "the rest": 6}, "shares_of_the_highest_filled_state_percent": {"O 2p": 98, "the rest": 2}, "shares_of_the_lowest_empty_state_percent": {"W 5d": 67, "O 2p": 17, "In 5s": 10, "the rest": 6}}, "structure": {"cell": {"a": 9.594, "b": 11.665, "c": 4.947, "beta": 90.96}, "sites": [["Li", "4e", 0, 0.1476, 0.25], ["In", "4e", 0, 0.6636, 0.25], ["W", "8f", 0.2421, 0.0899, 0.7474], ["O", "8f", 0.1288, 0.3175, 0.1038], ["O", "8f", 0.121, 0.1882, 0.5994], ["O", "8f", 0.1444, 0.4473, 0.5624], ["O", "8f", 0.1438, 0.0493, 0.0548]], "relaxed_in": "r²SCAN", "starting_structure": "a measured one from the Crystallography Open Database"}, "ground_state": {"method": "r²SCAN", "program": "our DFT code", "energy_above_hull_meV_per_atom": 0, "magnetic_order": "none"}, "run_times": {"this_property": ["Our DFT code, r²SCAN single point with density of states (24 atoms, 80 k-points, 704-point k-mesh for the density of states): 41 s on 16 vCPUs (AMD EPYC)."]}}